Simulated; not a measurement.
{"formula": "Sc4RhCu2Al", "space_group": "R-3m", "property": "orbital make-up of the electronic states", "method": {"name": "r²SCAN, with Löwdin's projections of the states", "program": "our DFT code", "known_error": "In our tests on 61 crystals, our DFT code and VASP agreed within 0.05 eV on a centre and 1 point on a share nine times in ten, but another choice of orbitals often changes a share by 10 to 60% of itself, and typically moves a centre by 0.1 eV, or by 0.3 for an early metal's d and 0.7 for a metal's p."}, "notes": ["Our DFT code projects the states on free atoms' orbitals, made orthogonal by Löwdin's method, and our own script averages over energy, so counts and shares are approximate.", "A shell's centre is the mean energy of the middle 80% of its filled states, over all its element's atoms, and its marks are the means around their 10% and 90% points. Its count includes its share of the bonds, so a formally empty shell has one too.", "Energies are from the Fermi level, and states are counted down to −12 eV, or −17 for Sc 3d and Al 3p. A shell may have gaps between its marks, so its centre is a mean and needn't be a level. Weight in a distant band can pull a mark far out, and the centre too.", "Densities of states are of both spins, and are converged to about 5%, except beside narrow peaks and in dips. Those at the Fermi level are averaged over about 0.1 eV, so beside a steep edge they take in its tail.", "The rest of the states lies in shells that aren't named, such as most elements' outer s, or in no orbital, as between the atoms. Most metals' empty p shells aren't projected on, so their neighbours' counts and shares take in part of that weight.", "The d shell of Sc is wide enough to take in part of the neighbours' states, so its weight in the filled states and at the Fermi level can be too high."], "structure": {"cell": {"a": 4.622, "c": 22.749}, "sites": [["Sc", "6c", 0, 0, 0.1186], ["Sc", "6c", 0, 0, 0.3706], ["Rh", "3a", 0, 0, 0], ["Cu", "6c", 0, 0, 0.2412], ["Al", "3b", 0, 0, 0.5]], "relaxed_in": "r²SCAN", "starting_structure": "a calculated one from the Alexandria database"}, "values": {"filled_shells": {"Sc 3d": {"electrons_per_atom": 1.9, "centre_eV": -2.04, "lower_mark_eV": -4.1, "upper_mark_eV": -0.3}, "Rh 4d": {"electrons_per_atom": 8.4, "centre_eV": -2.89, "lower_mark_eV": -3.8, "upper_mark_eV": -2.0}, "Cu 3d": {"electrons_per_atom": 9.7, "centre_eV": -3.3, "lower_mark_eV": -3.7, "upper_mark_eV": -2.5}, "Al 3p": {"electrons_per_atom": 2.8, "centre_eV": -2.28, "lower_mark_eV": -4.8, "upper_mark_eV": -0.7}}, "states_at_the_fermi_level_per_eV_per_atom": 0.61, "mean_states_per_eV_per_atom_in_ranges_from_the_fermi_level": {"−1.5 to 0 eV": 0.57, "−0.3 to 0 eV": 0.51, "0 to 0.3 eV": 0.69, "0 to 1.5 eV": 0.81}, "shares_at_the_fermi_level_percent": {"Sc 3d": 63, "Al 3p": 5, "Cu 3d": 5, "Rh 4d": 4, "the rest": 23}, "states_at_the_fermi_level_per_eV_per_atom_of_its_element": {"Sc 3d": 0.76, "Rh 4d": 0.18, "Cu 3d": 0.11, "Al 3p": 0.27}}, "ground_state": {"method": "r²SCAN", "program": "our DFT code", "energy_above_hull_meV_per_atom": 8, "magnetic_order": "none"}, "notes_on_the_results": {"notes": ["Within 1.5 eV of the Fermi level the density of states, per eV and atom and averaged over about 0.1 eV, is highest (1.57) at the upper end of that range. Within 1.5 eV of the Fermi level it is lowest (0.41) at the lower end of that range."]}, "run_times": {"this_property": ["Our DFT code, r²SCAN single point with density of states (8 atoms, 9×9×9 k-mesh, 17×17×17 k-mesh for the density of states): 24 s on 16 vCPUs (AMD EPYC)."]}}